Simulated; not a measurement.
{"formula": "CrGeON", "space_group": "P4/mmm", "property": "plasma frequency and Fermi velocity", "method": {"name": "r²SCAN", "program": "The DFT code and BoltzTraP2 26.3.1", "known_error": "In our tests on 28 metals, its plasma frequencies missed the measured ones by 13% in the median and were mostly too high, most of all in the magnets Fe and FeSn, at 1.7 and 2.6 times the measured."}, "notes": ["BoltzTraP2 interpolated the bands from 288 irreducible k-points. The sums over the Fermi surface are at 300 K, without spin–orbit coupling. The plasma frequency is Drude's, unscreened. All electrons are taken to have one mean free path λ, which isn't calculated. Correlations that make electrons heavier are left out.", "These are the figures of the magnetic order that is given, and can change much with that order.", "The remaining notes are on the crystal's structure and ground state.", "r²SCAN can give a metal moments that are too large, or that the real one lacks, and can choose the wrong order."], "caution": "The crystal's structure or ground state is in some doubt; see the notes after the results.", "values": {"plasma_frequency_eV": 5.87, "rms_fermi_velocity_1e5_m_per_s": 6.72, "resistivity_times_mean_free_path_1e-16_ohm_m2": 10.1, "lowest_plasma_frequency_eV": 2.5, "highest_plasma_frequency_eV": 6.97, "resistivity_times_mean_free_path_along_best_axis_1e-16_ohm_m2": 7.33, "resistivity_times_mean_free_path_along_worst_axis_1e-16_ohm_m2": 43.5}, "structure": {"cell": {"a": 3.144, "c": 4.319}, "sites": [["Cr", "1a", 0, 0, 0], ["Ge", "1d", 0.5, 0.5, 0.5], ["O", "1c", 0.5, 0.5, 0], ["N", "1b", 0, 0, 0.5]], "relaxed_in": "r²SCAN", "starting_structure": "a calculated one from the Open Quantum Materials Database"}, "ground_state": {"method": "r²SCAN", "program": "dft", "energy_above_hull_meV_per_atom": 745, "magnetic_order": "antiferromagnetic"}, "notes_on_the_results": {"notes": ["The plasma frequency is 6.97 eV in the ab plane and 2.50 along c, with a root mean square of 5.87. On their own k-mesh, these sums have 0.31 states per eV and atom at the Fermi level.", "The resistivity times λ is 7.33 × 10⁻¹⁶ Ω m² in the ab plane and 43.5 along c, with a harmonic mean of 10.1.", "The remaining notes are on the crystal's structure and ground state.", "The crystal's relaxation moved far from the starting structure."]}, "run_times": {"this_property": ["r²SCAN single point with band energies, 3 runs (8 atoms, 3,200 k-points, spin-polarised): from 7 s (bands at 89 k-points) to 16 s (bands at 320 k-points) on 16 vCPUs (AMD EPYC), summing to 38 s.", "BoltzTraP2, band interpolation and Boltzmann transport, 2 runs (8 atoms, 8 bands): 8 s (288 irreducible k-points) and 9 s (89 irreducible k-points) on 4 vCPUs (AMD EPYC).", "Together these used 11 vCPU-minutes."]}}